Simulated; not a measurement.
{"formula": "Cs2UW3O12", "space_group": "P2/m", "property": "band gap", "method": {"name": "HSE06, without phonons or spin–orbit coupling", "program": "dft", "known_error": "In our tests HSE06 left no gap in two magnets that are measured to have one of about 1 eV or more."}, "notes": ["The calculation keeps the crystal's symmetry, so it could miss a gap that needs orbitals or charges to order, or atoms to pair.", "Spin–orbit coupling, which is left out, can open a gap in a partly filled 4d or 5d shell.", "An atomic sphere holds only a third to three quarters of a 4d or 5d ion's spin.", "The remaining notes are on the crystal's structure and ground state.", "The ground state's moments on uranium are the spins alone, without the orbital moments that spin–orbit coupling brings. The real moments on uranium, and their order, may be quite different, or they may vanish.", "An order of f orbitals can distort a crystal far more here than it really does.", "The magnetic orders were compared without spin–orbit coupling, which is strong on W, and can change which is lowest.", "r²SCAN+U can choose the wrong magnetic order, or give one to a crystal that really has none."], "caution": "The crystal's structure or ground state is in some doubt; see the notes after the results.", "structure": {"cell": {"a": 7.586, "b": 7.351, "c": 10.604, "beta": 92.15}, "sites": [["Cs", "2m", 0.2342, 0, 0.3849], ["Cs", "2n", 0.2597, 0.5, 0.1226], ["U", "1a", 0, 0, 0], ["U", "1h", 0.5, 0.5, 0.5], ["W", "1d", 0.5, 0, 0], ["W", "1f", 0, 0.5, 0.5], ["W", "4o", 0.25, 0.2484, 0.751], ["O", "2m", 0.2292, 0, 0.6928], ["O", "2m", 0.2733, 0, 0.0701], ["O", "2n", 0.2294, 0.5, 0.4296], ["O", "2n", 0.256, 0.5, 0.7984], ["O", "4o", 0.0624, 0.2066, 0.8629], ["O", "4o", 0.0761, 0.3167, 0.6174], ["O", "4o", 0.418, 0.1878, 0.8753], ["O", "4o", 0.4307, 0.294, 0.6323]], "relaxed_in": "r²SCAN+U (U = 1 eV on uranium and 3 eV on W)", "starting_structure": "a calculated one from the Alexandria database"}, "values": {"band_gap_eV": 0.0, "sizes_of_the_largest_moments_within_atomic_spheres_μB": {"U": 1.11, "W": 0.43}}, "ground_state": {"method": "r²SCAN+U", "program": "dft", "energy_above_hull_meV_per_atom": 19, "band_gap_eV": 0.0, "band_gap_with_spin_orbit_eV": 0.0, "magnetic_order": "ferrimagnetic"}, "notes_on_the_results": {"notes": ["It isn't counted as a half-metal in HSE06: the minority spin has a gap of 2.65 eV, but the Fermi level lies at or beyond its upper edge.", "The remaining notes are on the crystal's structure and ground state.", "The crystal's relaxation began in space group R-3m with 18 atoms in the primitive cell, and didn't keep that symmetry.", "Against the structure on which the magnetic orders were first compared, the lowest one's relaxation shifts atoms by up to 0.08 Å.", "The ground state's Fermi level lies about 0.4 eV above a gap of about 0.5 eV, with 1 electron between them for every 36 atoms.", "The crystal comes out as a metal with its U, which suits insulators: a U favours moments, and an order of charges or orbitals that would open a gap can be missed."]}, "run_times": {"this_property": ["HSE06 single point with band energies, 2 runs (36 atoms, 24 k-points, bands at 6 k-points, spin-polarised): 27 to 39 min each on 32 vCPUs (Intel Xeon).", "PBEsol+U single point, with its SCF unconverged (36 atoms, 4 k-points, spin-polarised): 2.5 min on 4 vCPUs (Intel Xeon).", "PBEsol+U single point, 3 runs (36 atoms, 4 k-points, spin-polarised): 55 s to 1.9 min each on 4 vCPUs (Intel Xeon), summing to 4.4 min.", "PBEsol+U search for the lowest filling of the orbitals (36 atoms, 4 k-points, spin-polarised, light settings): 10 min on 4 vCPUs (Intel Xeon).", "HSE06 single point with band energies, with its SCF unconverged, 4 runs (36 atoms, 24 k-points, bands at 6 k-points, spin-polarised): 7.5 to 12 min each on 32 vCPUs (Intel Xeon), summing to 38 min.", "Together these used 57 vCPU-hours."]}}